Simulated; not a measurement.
{"film": "amorphous In–Ga–Zn oxide (In:Ga:Zn = 5:1:6)", "defect": "one added H", "method": "Plane-wave PAW DFT in VASP 6.6.1, with the potentials In_d, Ga_d_GW, Zn, O and H, at 450 eV, in a periodic amorphous cell of about 72 metal atoms, made self-consistent at the one k-point (¼, ¼, ¼). Each run begins with a rough one in PBEsol, which in a charged cell gives a BRMIX warning, as it starts from neutral atoms. Every run is a single point at a structure that r²SCAN relaxed in our DFT code, in a cell that a learned potential had quenched. A defect's structure is a minimum from a search about one site. It needn't be the lowest there, nor its charge the stable one. The cell has one defect for about 100 O, and a uniform background cancels any charge. Its O are matched to the perfect film's by the least movement, which also names any vacant site, and a distance from the defect is from the nearest of that site and its H. r²SCAN and LAK are meta-GGAs, and HSE06 is a screened hybrid. A shift is a core electron's binding energy, as XPS sees it, less its element's mean in the perfect cell. An initial-state shift has no hole, and is that of the depth of r²SCAN's 1s level, for the metals too. A shift with the hole comes from the cost in total energy of taking an electron from one atom's O 1s, In 3d, Ga 2p or Zn 2p shell and out of the cell, while the valence electrons relax, without spin, and the atoms and the other core electrons are held. That cost less the 1s level's depth is set against its mean over eight O, or two atoms of that metal, drawn at random from the perfect cell, and the difference is added to the initial-state shift. A defect's cell is aligned with the perfect one on the levels of the half of the atoms that lie furthest from the defect. The atoms described are any hydroxyl's O, the nearest metal to any H on metal and, where electrons are trapped, the nearby metal or pair of metals whose spheres gain most s electrons in r²SCAN. Beside an H, those must also match the metals that hold the electrons in our DFT code. If that leaves no O or no metal, the most changed one is added, which is that within 4 Å whose 1s level the defect moves most, up or down. In, Ga and Zn count as bonded to O within 2.65, 2.35 and 2.5 Å, and to H within 2.45, 2.2 and 2.25, and H to O within 1.3.", "film's_making": "The film is modelled by 7 cubic, periodic and stoichiometric cells of 162 atoms, with no surface and no hydrogen of their own. A learned potential cooled each from a melt, at 10 K/ps from 1,900 to 700 K, at no pressure. 1 more of this film's cells was dropped for beginning to crystallise. r²SCAN relaxed the cells to zero pressure, though a cube keeps a shear stress of about 1 GPa, and aged them: it put a vacancy (neutral, and +2) or a proton at each O, or a hydride beside each metal atom, relaxed, undid that and relaxed again, and kept any form that was over 0.04 eV lower with no O–O or metal–metal bond. A wider search can still find lower ones. A sputtered or ALD film isn't made so, and its structure may differ.", "known_errors": "An initial-state shift can have the wrong sign beside a defect: in our first 450 or so defects, r²SCAN's hole added 0.4 to 1.0 eV at a hydroxyl, and took 0.3 to 1.0 eV from a metal with trapped electrons, 0.2 ± 0.1 from a hydride's metal and 0.1 ± 0.2 from an O beside a vacancy. Beside a charged defect that was alone, with no free carriers, the shifts would be roughly 0.2 eV higher for each positive charge and lower for each negative one, which can be 100% of them, and that isn't added. The few drawn atoms leave the zero of the shifts with a hole unsure by about 0.04 eV, or 8% of a shift of 0.5 eV. In five defects' cells, a cutoff of 600 eV or four k-points moved r²SCAN's shifts by at most 0.01 eV, or 2% of their mean size. Between gases, such shifts were within about 5% of those of PySCF with all electrons, though each metal had only two or three gases. No larger cell was tried, and no second code has repeated a film.", "lab_check": "Against hydroxyls' measured O 1s shifts in eight crystalline hydroxides and oxyhydroxides, r²SCAN's were 14% (0.16 eV) off on average, mostly too small, which passes our bar of 25%. LAK's and HSE06's were 12% off. In amorphous InGaZnO₄, ZnGa₂O₄ and ZnAl₂O₄, seven separations of O 1s from a metal's line, less the same in that metal's own oxide, were 92% (0.23 eV) off in r²SCAN, which misses that bar, though the sources themselves scatter by 0.1 to 0.3 eV. The shifts of metal–metal bonds in GaSe and InSe had the right sign and were 33% too small, but are too few for a test. No shift at a vacancy or a hydride was checked.", "series": "XPS shifts: added H atoms in amorphous In–Ga–Zn oxide (In:Ga:Zn = 5:1:6)", "cell": {"name": "cell 3, site 97", "atoms_with_no_defect": "In30 Ga6 Zn36 O90", "side_Å": 12.78, "film's_density_g/cm³": 6.14}, "charge": "−1", "hydrogen_is": "a hydroxyl", "atoms_within_4_Å_of_the_defect_or_described_below,_by_their_numbers_in_this_cell,_xyz_in_Å": "H 162: 0.00 0.00 0.00; O 80: 0.35 0.08 -0.91; O 150: -0.66 2.05 0.72; O 153: -1.43 -0.96 1.51; Zn 49: -2.16 0.66 0.86; Zn 55: 2.30 0.68 -0.65; In 17: -0.48 -1.68 -1.81; Zn 52: -0.33 2.19 -1.20; In 15: 1.34 -2.39 0.84; Zn 57: 0.86 2.01 1.96; O 94: -2.74 0.52 -1.05; O 152: 2.89 -1.17 -0.10; O 95: 2.53 1.53 1.08; O 91: 1.82 -0.99 2.44; Zn 70: -0.42 -0.62 3.18; O 97: -1.82 -3.07 -0.87; O 160: 0.04 1.25 3.51; O 118: -0.93 1.94 -3.06; O 155: 1.27 3.25 -1.47; In 25: -2.47 -2.76 1.25; Zn 65: -2.42 0.67 -3.04; O 159: -1.65 -1.24 -3.40", "about_this_form": ["Its H is bonded as at charge +1, and metals nearby trap the two further electrons. Except in Ga-rich films with no In, such forms nearly always lie over their site's form at +1 in HSE06, even with the Fermi level at the conduction edge.", "The film doesn't go back once this defect is undone, so its changes include a lasting rearrangement."], "atoms": [{"line": "O 1s of atom 80", "is": "a hydroxyl's O", "neighbours_(and_how_many_O_each_metal_has)": "Zn at 2.05 Å (4 O), In at 2.15 Å (4 O), Zn at 2.24 Å (5 O); H at 0.974 Å", "from_the_defect_Å": 0.97, "in_the_perfect_film": "Zn at 1.93 Å (4 O), Zn at 1.96 Å (4 O), In at 2.09 Å (6 O)", "moved_from_there_Å": 0.11, "initial-state_shift_in_r²SCAN_eV": 1.51, "of_which_the_change_from_the_perfect_film_eV": 2.17, "shift_with_the_hole_eV": {"r²SCAN": 1.99, "LAK": 2.12, "HSE06": 2.04}}, {"line": "In 3d of atom 15", "is": "a metal with a share of the trapped electrons", "neighbours": "O at 2.15, 2.18 and 2.18 Å; nearest metal In at 3.07 Å", "from_the_defect_Å": 2.86, "in_the_perfect_film": "O at 1.99, 2.06, 2.07 and 2.09 Å; nearest metal In at 3.11 Å", "moved_from_there_Å": 0.5, "s_electrons_gained_in_r²SCAN": 0.16, "initial-state_shift_in_r²SCAN_eV": 0.28, "of_which_the_change_from_the_perfect_film_eV": 0.26, "shift_with_the_hole_eV": {"r²SCAN": -0.43, "LAK": -0.41, "HSE06": -0.47}}], "other_atoms_within_4_Å": {"columns": "the atom (and its neighbours), its distance from the defect in Å, its initial-state shift in r²SCAN, and the change in that from the perfect film, in eV", "rows": ["O 150 (InZn3) 2.27 0.13 0.02", "O 153 (InZn2, was InZn3) 2.29 0.04 -0.38", "Zn 49 (4 O) 2.42 0.21 0.07", "Zn 55 (4 O) 2.48 0.35 0.43", "In 17 (4 O, was 6 O) 2.52 0.57 0.50", "Zn 52 (5 O, was 4 O) 2.52 0.13 0.36", "Zn 57 (4 O) 2.94 0.01 0.03", "O 94 (InZn3) 2.98 -0.14 -0.40", "O 152 (In2GaZn) 3.12 0.06 -0.14", "O 95 (InGaZn2) 3.15 0.12 -0.06", "O 91 (In3Zn, was In3) 3.20 -0.55 -0.18", "Zn 70 (5 O, was 4 O) 3.27 -0.25 -0.33", "O 97 (In4) 3.67 -0.03 -0.32", "O 160 (InZn2) 3.73 -0.16 -0.11", "O 118 (GaZn3) 3.74 0.17 0.03", "O 155 (In2Zn) 3.79 -0.39 0.00", "In 25 (5 O, was 6 O) 3.91 0.23 -0.23", "Zn 65 (5 O, was 4 O) 3.94 -0.10 -0.33", "O 159 (InZn3, was InZn2) 3.98 -0.34 -0.10"]}, "initial-state_shifts_in_r²SCAN_of_the_cell's_89_O_other_than_a_hydroxyl's": {"mean_change_from_the_perfect_film_of_the_11_within_4_Å_eV": -0.15, "greatest_eV": {"here": 0.84, "at_the_same_sites_in_the_perfect_film": 0.88}, "number_over_+0.8_eV": {"here": 1, "at_the_same_sites_in_the_perfect_film": 2}}, "rough_addition_to_the_shifts_beside_the_defect_if_it_were_alone,_with_no_background_or_free_carriers,_as_a_point_charge_in_the_film's_calculated_static_permittivity_eV": -0.2, "mean_seconds_for_one_hole_on_16_vCPUs,_with_the_last_two_starting_from_r²SCAN's_orbitals": {"the start in PBEsol": 240, "r²SCAN": 436, "LAK": 566, "HSE06": 2906}, "run_times": ["r²SCAN ground state, with core levels and field gradients, in VASP, 2 runs (162 to 163 atoms): 588 to 606 s each on 16 vCPUs (AMD EPYC, Intel Xeon).", "single points with a core hole in r²SCAN, then LAK, then HSE06, in VASP, 2 runs (163 atoms): 3,667 to 4,632 s each on 16 vCPUs (AMD EPYC).", "LAK ground state, with core levels and field gradients, in VASP (163 atoms): 651 s on 16 vCPUs (AMD EPYC).", "HSE06 ground state, with core levels and field gradients, in VASP (163 atoms): 3,699 s on 16 vCPUs (AMD EPYC)."]}